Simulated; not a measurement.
{"what": "the O 1s XPS line at a defect", "defect": "interstitial H", "place": "4.7 Å into the amorphous InGaZnO₄ from interface 1, amorphous InGaZnO₄ under amorphous Al₂O₃", "stack": "amorphous Al₂O₃ on amorphous InGaZnO₄", "series": ["XPS lines: interstitial H beside site 75 in a stack of amorphous Al₂O₃ on amorphous InGaZnO₄, and in stacks made from the same glass, by the channel's share of In among In and Ga"], "model": "The clean cell has 270 atoms and is 11.0 × 11.0 Å in the plane. It repeats 14 Å of amorphous InGaZnO₄ and 11 Å of amorphous Al₂O₃, with no vacuum. The periodic stack has 14 Å of amorphous InGaZnO₄ and 11 Å of amorphous Al₂O₃, with two abrupt interfaces and no hydrogen. Both glasses were melted and quenched together, with walls to keep their cations from mixing, on the learned potential NEP89, and then annealed on the learned potential PET-MAD, while a restraint kept the layers from polarising along the normal. This one was chosen from 8 that r²SCAN relaxed, by their energies, gaps, built-in fields and odd coordinations. r²SCAN aged it by keeping whichever of 630 local disturbances lowered it, and relaxed its atoms and its period at a fixed area. The disorder of so small a cell leaves a built-in field of about 0.4 V/nm in the amorphous InGaZnO₄, in r²SCAN. It is one model of many possible local structures.", "method": "XPS binding energies by ΔSCF in VASP 6.6.1, with plane waves to 420 eV and PAW potentials, in the screened hybrid HSE06, the meta-GGA r²SCAN and the GGA PBEsol, each self-consistent. A binding energy is the total energy with one core electron taken from one atom, less the ground state's, with the atoms held. The valence electrons relax about the hole. The hole is spherical and has no spin, and the other core electrons are frozen, so there are no multiplets, spin–orbit splittings, satellites or widths. The structures were relaxed beforehand in our DFT code's HSE06. The runs have the one k-point (¼, ¼, ¼). The electron leaves the cell, and the hole's periodic images are removed by this study's own solution of Komsa and Pasquarello's model, with the layers' calculated optical permittivities. That leaves a lone hole at its nearest interface, with the thick layer on each side going on for ever, and with any layer of under 8.5 Å between them as it is. No layer has free carriers. The defect has the lowest form that a search found near its site, from starts that were built by rule or proposed by learned potentials. It's named as it was built, and its bonds show what it became. Only a few of the added and near atoms have a hole. Most near ones were picked for a bond to an added atom or for the largest change of their potential in our DFT code, so they aren't typical. Each charge has the spin that a search for lower electronic states found in our DFT code, and keeps it with the hole. Of the charges that stayed at the defect, those given are up to three that HSE06 has lowest as the Fermi level crosses the upper half of the gap of amorphous InGaZnO₄, with the one at its top, and the neutral one of a bare O vacancy. None under −4 was tried, and those over +4 only for some impurities and added protons. The defect's own images are removed by that model too, with static permittivities, and its cell is lined up with the clean stack at the far atoms. The PAW files are Al_GW, Ga_d, H, In_d, O and Zn. VASP's warning from BRMIX comes once, as a charged cell's run starts from neutral atoms' densities, and is harmless there. Where mixing didn't settle, a run went on by direct minimisation, and any error from FEXCP is that first try's.", "known_errors": "Against measurements, this study's HSE06 values (r²SCAN's at metals) were off on average by 0.32 eV (28.4%) in 55 shifts of atoms at interfaces or defects (with the right sign in 50 of the 51 of 0.3 eV or more), 0.33 eV (12.1%) in 16 shifts between layers (with the right sign in 16 of the 16 of 0.3 eV or more) and 0.42 eV (42% of a typical shift of 1 eV) in 38 lines counted from another element's or from a metal's Fermi level. Our marks are 25% with nine right signs in ten for each of the first two groups, and 0.5 eV for the third. By those, the first misses. Without GeO₂'s values, whose miss led us to change Ge's PAW file, the first group was 0.29 eV (26.6%) off, and the first misses. 49 more measured values have no calculated one. A measured peak's assignment to a bonding is itself often inferred, and some were measured on another shell, as Ga's and Ge's 3d. Of the shifts in the first two groups, O's 12 were 0.50 eV (32.1%) off. As a test of the frozen core, HSE06's shifts between gas molecules were set against all-electron ΔSCF in PySCF: O 1s was, on average over 15 shifts, 0.02 eV (1%) off. In r²SCAN, a cell of twice the area moved six shifts in three clean stacks by up to 0.04 eV (4% of a shift of 1 eV), and a 4 × 4 mesh of k-points by up to 0.01. A shift between two layers includes this model's interface dipole. Its error can only be judged from the band offsets, which have the functional's own error too. In our DFT code's HSE06 its barrier for holes from amorphous InGaZnO₄ into amorphous Al₂O₃, as a mean over its interfaces, is 1.21 eV (127%) under one laboratory's measurement, and has the opposite sign, so which side's band edge is the higher is probably wrong here. Over this study's defects the size checks average 0.02, 0.03 and 0.07 eV at charges 0, ±1 and ±2 (about 9, 3 and 6% of the initial-state changes), though far-reaching forms have none. At ±3 and ±4, where few have one, the correction for the defect's images averages 0.4 eV (25%). No higher charge has one, so those are the least sure. ", "notes": ["With the defect in charge +1, 20 bonds beyond the defect's own atoms have formed or broken, so the changes include a rearrangement of the stack.", "In charge +1, O241 lies between the defect and its periodic image. "], "conventions": "A shift is positive where the binding energy is higher, and counts from a layer's mean line in the clean stack: O 1s from that of the amorphous InGaZnO₄ and O 1s from that of the amorphous Al₂O₃. A mean line is that of the layer's regular inner atoms, with their mean initial state and the mean screening of up to three of them. A shift's initial-state part is that of the core's Kohn–Sham level in the ground state, and its final-state part is the rest, which comes from how the hole is screened. Where both layers have an element, each atom's shift counts from the layer in which it lies. No shift between the two layers is given, since this model's interface dipole is probably far from a real stack's. Each binding energy is calculated as a difference from the same line in a gas, and put on an absolute scale by the measured O 1s at 539.9 eV in H₂O (as given in Huang, J. Chem. Theory Comput., 20, 7990, 2024). A shift uses no measured value. The valence edge of amorphous InGaZnO₄ is its bulk's, at the layer's middle in the clean stack, in each functional's own bands, and a crystal's includes spin–orbit coupling. Its distance from this cell's last filled level is our DFT code's, with r²SCAN's for PBEsol. A measurement from the Fermi level is higher by that level's height over the edge. An IAO charge is an atom's charge in our DFT code's intrinsic atomic orbitals, in HSE06, without the hole. Atoms keep their numbers in the clean stack. A depth counts from the plane that divides two layers, which an interface's own atoms can lie on either side of. Interface 1 is amorphous InGaZnO₄ under amorphous Al₂O₃. Interface 2 is amorphous InGaZnO₄ over amorphous Al₂O₃. Added atoms follow the last. A change is an atom's binding energy with the defect, less its own in the clean stack. Places in Å count from the defect's centre, with z across the layers. A size check is what a cell of twice the area, relaxed again, would add to a line's initial-state part, going by the potential at that atom in our DFT code's HSE06. The values don't include it.", "mean_lines_of_the_clean_stack": [{"line": "O 1s", "layer": "amorphous InGaZnO₄", "inner_atoms": 45, "of_which_a_hole_counts_in_the_mean": 3, "shift_eV": "the zero", "O 1s binding energy from the valence edge of amorphous InGaZnO₄, eV": {"HSE06": 527.74, "r²SCAN": 528.57, "PBEsol": 528.93}, "standard_deviation_of_their_initial_state_shifts_in_PBEsol_eV": 0.34, "slope_of_the_layer's_initial_state_shifts_along_z_in_PBEsol_eV_per_nm": -0.08, "part of the line that is screening by the other layers, in the continuum model, eV": 0.02}, {"line": "O 1s", "layer": "amorphous Al₂O₃", "inner_atoms": 40, "of_which_a_hole_counts_in_the_mean": 3, "shift_eV": "the zero", "slope_of_the_layer's_initial_state_shifts_along_z_in_PBEsol_eV_per_nm": 0.22, "part of the line that is screening by the other layers, in the continuum model, eV": -0.05}], "the_same_atoms_in_the_clean_stack": [{"atom": "O90", "place": "3.8 Å into the amorphous InGaZnO₄ from interface 1", "bonds_angstrom": {"Ga2": 1.809, "Zn41": 2.061, "In40": 2.125}, "bond_angles_degrees": [101, 119, 140], "iao_charge": -0.93, "O 1s shift, eV": {"HSE06": 0.17, "r²SCAN": 0.16, "PBEsol": 0.13}, "parts_of_PBEsol's_shift_eV": {"initial_state": -0.07, "final_state": 0.2}}, {"atom": "O241", "place": "4.0 Å into the amorphous InGaZnO₄ from interface 1", "bonds_angstrom": {"Ga2": 1.866, "Zn56": 1.978, "Zn59": 2.071, "In38": 2.373}, "iao_charge": -1.01, "O 1s shift, eV": {"HSE06": 0.63, "r²SCAN": 0.61, "PBEsol": 0.6}, "parts_of_PBEsol's_shift_eV": {"initial_state": 0.55, "final_state": 0.05}}], "with_the_defect": [{"charge": "+1", "net_spin_moment_mu_B": 0, "Fermi levels at which our DFT code's HSE06 has it lowest of the charges that stayed at the defect, in eV over the valence edge of amorphous InGaZnO₄ where that layer comes nearest, in a gap of 2.62 eV": [0.0, 2.62], "place": "4.7 Å into the amorphous InGaZnO₄ from interface 1", "new_bonds_angstrom": {"Ga18–O129": 2.11, "In24–O110": 2.3, "In24–O231": 2.4, "In37–O72": 2.41, "In37–O218": 2.35, "In39–O117": 2.14, "Zn41–O258": 2.07, "Zn43–O85": 2.07, "Zn44–O104": 2.2, "O90–H271": 0.99}, "broken_bonds_angstrom": {"Ga10–O129": 3.15, "In22–O65": 2.98, "In24–O248": 4.05, "In31–O117": 2.73, "In35–O91": 3.17, "In37–O100": 3.34, "In38–O138": 2.75, "In39–O72": 3.41, "Zn41–O81": 3.46, "Zn41–O90": 3.38, "Zn43–O104": 3.13}, "atoms_with_a_hole": [{"atom": "O90", "which": "bonded to the added H", "place": "3.8 Å into the amorphous InGaZnO₄ from interface 1", "bonds_angstrom": {"H271": 0.988, "Ga2": 1.881, "In40": 2.232}, "bond_angles_degrees": [101, 102, 156], "iao_charge": -0.75, "O 1s shift, eV": {"HSE06": 1.89, "r²SCAN": 1.84, "PBEsol": 1.63}, "parts_of_PBEsol's_shift_eV": {"initial_state": 0.77, "final_state": 0.86}, "change_eV": {"HSE06": 1.73, "r²SCAN": 1.68, "PBEsol": 1.5}, "parts_of_PBEsol's_change_eV": {"initial_state": 0.83, "final_state": 0.67}, "size_check_eV": 0.22}, {"atom": "O241", "which": "3.5 Å from the defect's centre", "place": "4.1 Å into the amorphous InGaZnO₄ from interface 1", "bonds_angstrom": {"Ga2": 1.867, "Zn56": 2.041, "In38": 2.169, "Zn59": 2.174}, "iao_charge": -0.98, "parts_of_PBEsol's_shift_eV": {"initial_state": 0.94, "final_state": 0.03}, "parts_of_PBEsol's_change_eV": {"final_state": -0.02}, "size_check_eV": -0.13}], "near_atoms_angstrom": {"H271": [0.0, 0.0, 0.0], "O90": [-0.48, 0.02, 0.86], "O248": [0.71, 0.3, -1.57], "Ga2": [-1.8, 1.32, 0.52], "Zn41": [2.39, -0.36, -0.89], "In40": [0.66, -1.46, 2.09], "Ga1": [2.11, -1.65], "O72": [-1.43, 2.19, -1.08], "O103": [2.64, -0.4, 1.1], "O78": [0.94, -2.77], "Zn54": [-0.55, -0.49, -2.89], "O81": [1.37, 2.88, -0.23], "O237": [-2.48, -0.49, -2.26], "O241": [-3.42, 0.61], "Zn56": [-3.26, -1.24, -0.61], "O206": [-2.19, -2.85, -0.04], "O102": [-1.97, 2.63, 1.82]}, "PBEsol's initial-state changes of the near atoms' lines, with no hole, eV": {"O90 1s": 0.83, "O248 1s": -0.05, "Zn41 2p": 0.41, "In40 3d": 0.43, "Ga1 2p": 0.08, "O72 1s": -0.02, "O103 1s": 0.3, "O78 1s": 0.46, "Zn54 2p": 0.02, "O81 1s": 0.11, "O237 1s": 0.28, "Zn56 2p": 0.23, "O206 1s": 0.28, "O102 1s": 0.27}}], "agreement_of_the_functionals_on_the_changes": {"margin": 0.1, "all methods": {"on_each_atom's_sign": {"agree": 2, "disagree": 0}, "on_each_pair's_order": {"agree": 1, "disagree": 0}}, "r²SCAN against HSE06": {"on_each_atom's_sign": {"agree": 2, "disagree": 0}, "on_each_pair's_order": {"agree": 1, "disagree": 0}, "mean_difference": -0.035, "mean_absolute_difference_as_percent_of_the_mean_size": 3.2, "mean_absolute_difference_in_changes_between_atoms_as_percent_of_their_mean_size": 2.3}, "PBEsol against HSE06": {"on_each_atom's_sign": {"agree": 2, "disagree": 0}, "on_each_pair's_order": {"agree": 1, "disagree": 0}, "mean_difference": -0.15, "mean_absolute_difference_as_percent_of_the_mean_size": 13.8, "mean_absolute_difference_in_changes_between_atoms_as_percent_of_their_mean_size": 12.4}}, "median minutes for one hole on 32 CPUs, with each functional starting from the last one's orbitals": {"PBEsol": 6.9, "r²SCAN": 6.0, "HSE06": 59.6}, "run_times": ["single points of the ground state in VASP, in PBEsol, then r²SCAN, then HSE06, 2 runs (270 to 271 atoms): 5,178 to 6,063 s each on 32 vCPUs (AMD EPYC).", "single points with a core hole in VASP, in PBEsol, then r²SCAN, then HSE06, 10 runs (270 to 271 atoms): 3,287 to 6,160 s each on 32 vCPUs (AMD EPYC, Intel Xeon)."]}